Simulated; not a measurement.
{"film": "amorphous Ga–Zn oxide (Ga:Zn = 1:2)", "defect": "an oxygen vacancy", "method": "Plane-wave PAW DFT in VASP 6.6.1, with the potentials In_d, Ga_d_GW, Zn, O and H, at 450 eV, in a periodic amorphous cell of about 72 metal atoms, made self-consistent at the one k-point (¼, ¼, ¼). Each run begins with a rough one in PBEsol, which in a charged cell gives a BRMIX warning, as it starts from neutral atoms. Every run is a single point at a structure that r²SCAN relaxed in our DFT code, in a cell that a learned potential had quenched. A defect's structure is a minimum from a search about one site. It needn't be the lowest there, nor its charge the stable one. The cell has one defect for about 100 O, and a uniform background cancels any charge. Its O are matched to the perfect film's by the least movement, which also names any vacant site, and a distance from the defect is from the nearest of that site and its H. r²SCAN and LAK are meta-GGAs, and HSE06 is a screened hybrid. A hyperfine coupling, as ESR or ENDOR sees it, is between the cell's one unpaired electron and a nucleus, with the atoms at rest, scalar relativity and no spin–orbit coupling. It has an isotropic (Fermi contact) part and a dipolar one, and its principal values include both. The core's polarisation is included for O, and left out for the metals. The nuclear g-factors are 5.586 for ¹H, −0.758 for ¹⁷O, 1.231 for ¹¹⁵In, 1.344 for ⁶⁹Ga and 0.350 for ⁶⁷Zn, from PySCF's table. An atom's spin is that within its own sphere, so the atoms' spins add up to less than one, and H's small sphere holds only about 37% of a neutral H atom's. The spread is the share of the atoms over which the spin lies, by the participation ratio of their spins' sizes. The pattern's standard deviation is that in field of all the ESR lines together, resolved splittings included, from the couplings of all the cell's In, Ga and H, taken as those isotopes, over all directions, at a g of 2 and in a much greater field. It isn't one line's width, and where one nucleus gives most of it, ESR may see separate lines. In, Ga and Zn count as bonded to O within 2.65, 2.35 and 2.5 Å, and to H within 2.45, 2.2 and 2.25, and H to O within 1.3.", "film's_making": "The film is modelled by 7 cubic, periodic and stoichiometric cells of 156 atoms, with no surface and no hydrogen of their own. A learned potential cooled each from a melt, at 30 K/ps from 1,900 to 700 K, at no pressure. Most compositions were cooled more slowly, but those like this one then tend to crystallise. 1 more of this film's cells was dropped for beginning to crystallise. r²SCAN relaxed the cells to zero pressure, though a cube keeps a shear stress of about 1 GPa, and aged them: it put a vacancy (neutral, and +2) or a proton at each O, or a hydride beside each metal atom, relaxed, undid that and relaxed again, and kept any form that was over 0.04 eV lower with no O–O or metal–metal bond. A wider search can still find lower ones. A sputtered or ALD film isn't made so, and its structure may differ.", "known_errors": "Such a form is almost never the stable one, and many sites have none. Of about 2,100, 99% lay over the mean of the two neighbouring charges in HSE06, and a neutral H atom by 1.7 to 3.2 eV. In eight small radicals in r²SCAN, each element's largest principal values were on average within 3% of those of PySCF with all electrons. In another, whose spin lies in a p orbital of O, r²SCAN's isotropic part there was 50% too large, and HSE06's 4%. At a Zn with spin in its d shell, the core's term that is left out can exceed the isotropic coupling. In six defects' cells in r²SCAN, four k-points moved the largest isotropic coupling by at most 3%, though in three the gap closed, so a larger cell, which wasn't tried, might not hold the electron so. LAK's and HSE06's values are at r²SCAN's structure, and would differ at their own. No second code has repeated a film.", "lab_check": "Against the largest principal values at ten nuclei, of interstitial Zn in ZnSe, H in CaF₂, muonium in MgO and the radicals ZnH, GaO and InO, HSE06's median miss was 5%, with eight within 30%, which passes our bars of 15% and three quarters. r²SCAN's was 5%, and LAK's 6%. But the only Ga and In among them, in GaO and InO, were 46 and 68% too small in HSE06, 30 and 44% in r²SCAN, and 10 and 12% in LAK. We found no measured coupling of a vacancy, or in a film.", "series": "Hyperfine couplings: oxygen vacancies in amorphous Ga–Zn oxide (Ga:Zn = 1:2)", "cell": {"name": "cell 5, site 126", "atoms_with_no_defect": "Ga24 Zn48 O84", "side_Å": 12.67, "film's_density_g/cm³": 5.14}, "charge": "+1", "metals_about_the_vacant_site_in_the_perfect_film": "GaZn2", "atoms_within_4_Å_of_the_defect_or_described_below,_by_their_numbers_in_this_cell,_xyz_in_Å": "the vacant site: 0.00 0.00 0.00; Ga 8: 1.46 0.02 -0.97; Zn 60: -0.80 1.83 0.54; Zn 70: 0.18 -2.05 1.00; O 108: 1.73 -1.61 0.02; O 146: -2.26 0.52 0.53; O 127: 0.58 1.31 -2.20; O 118: -0.74 -1.72 2.58; O 77: -0.48 2.12 2.37; O 131: 3.04 0.91 -0.55; Zn 50: -2.18 -0.31 2.39; Ga 10: -1.14 2.01 -2.48; Zn 26: -3.28 -1.10 0.01; O 79: -1.38 3.05 -0.90; O 107: 2.23 -0.61 -2.68; O 126: -2.38 -2.39 -1.15; O 89: -2.70 1.06 -2.36; Zn 62: -1.23 -2.27 -2.72; Zn 51: -3.26 1.76 -0.66; O 110: -0.01 -3.84 0.18; Ga 7: 3.39 1.69 1.08; Zn 28: 3.42 -2.30 0.87; Ga 16: 1.75 0.95 -3.63", "about_this_form": ["In r²SCAN this form's highest filled level lies over the conduction edge or within 0.6 eV of it, so in a larger cell the band may take its electrons."], "electrons": "one more than O²⁻, OH⁻, H⁻ and H₂ need", "spin's_spread": {"r²SCAN": 0.064, "LAK": 0.065, "HSE06": 0.05}, "atom_with_the_most_spin_in_its_sphere": {"r²SCAN": "Ga 8", "LAK": "Ga 8", "HSE06": "Ga 8"}, "nuclei,_which_are_any_H_and_the_atoms_with_the_most_spin_or_contact_density": [{"nucleus": "⁶⁹Ga of atom 8", "neighbours": "O at 1.86, 1.93, 1.98 and 1.99 Å; nearest metal Ga at 2.83 Å", "from_the_defect_Å": 1.75, "in_the_perfect_film": "O at 1.81, 1.86, 1.96, 2.00 and 2.08 Å; nearest metal Ga at 2.84 Å", "moved_from_there_Å": 0.07, "spin_in_s,_p_and_d": {"r²SCAN": "0.077 0.056 0.008", "LAK": "0.078 0.053 0.007", "HSE06": "0.084 0.059 0.011"}, "isotropic_coupling_MHz": {"r²SCAN": 1525, "LAK": 1560, "HSE06": 1643}, "principal_values_MHz": {"r²SCAN": [1488, 1489, 1597], "LAK": [1518, 1522, 1639], "HSE06": [1603, 1604, 1723]}}, {"nucleus": "¹⁷O of atom 108", "neighbours_(and_how_many_O_each_metal_has)": "Zn at 1.89 Å (3 O), Ga at 1.93 Å (4 O), Zn at 2.02 Å (4 O), Zn at 2.31 Å (5 O)", "from_the_defect_Å": 2.36, "in_the_perfect_film": "Zn at 1.93 Å (4 O), Ga at 2.00 Å (5 O), Zn at 2.01 Å (4 O), Zn at 2.04 Å (5 O)", "moved_from_there_Å": 0.27, "spin_in_s,_p_and_d": {"r²SCAN": "0.012 0.051 0.000", "LAK": "0.012 0.058 0.000", "HSE06": "0.014 0.052 0.000"}, "isotropic_coupling_MHz": {"r²SCAN": -114, "LAK": -113, "HSE06": -122}, "principal_values_MHz": {"r²SCAN": [-104, -104, -135], "LAK": [-102, -103, -134], "HSE06": [-111, -111, -145]}}, {"nucleus": "¹⁷O of atom 127", "neighbours_(and_how_many_O_each_metal_has)": "Ga at 1.87 Å (4 O), Ga at 1.88 Å (4 O), Ga at 1.99 Å (4 O)", "from_the_defect_Å": 2.62, "in_the_perfect_film": "Ga at 1.84 Å (4 O), Ga at 1.85 Å (4 O), Ga at 2.08 Å (5 O)", "moved_from_there_Å": 0.18, "spin_in_s,_p_and_d": {"r²SCAN": "0.012 0.046 0.000", "LAK": "0.012 0.050 0.000", "HSE06": "0.014 0.048 0.000"}, "isotropic_coupling_MHz": {"r²SCAN": -115, "LAK": -117, "HSE06": -124}, "principal_values_MHz": {"r²SCAN": [-105, -106, -133], "LAK": [-107, -108, -135], "HSE06": [-114, -114, -144]}}, {"nucleus": "⁶⁷Zn of atom 60", "neighbours": "O at 1.88, 1.96 and 1.98 Å; nearest metal Zn at 2.74 Å", "from_the_defect_Å": 2.07, "in_the_perfect_film": "O at 1.91, 1.92, 1.99 and 2.09 Å; nearest metal Zn at 2.70 Å", "moved_from_there_Å": 0.26, "spin_in_s,_p_and_d": {"r²SCAN": "0.020 0.019 0.008", "LAK": "0.018 0.019 0.010", "HSE06": "0.022 0.021 0.007"}, "isotropic_coupling_MHz": {"r²SCAN": 92, "LAK": 80, "HSE06": 96}, "principal_values_MHz": {"r²SCAN": [87, 88, 101], "LAK": [74, 76, 90], "HSE06": [91, 92, 106]}}, {"nucleus": "⁶⁷Zn of atom 28", "neighbours": "O at 1.95, 2.02, 2.03 and 2.06 Å; nearest metal Zn at 3.02 Å", "from_the_defect_Å": 4.21, "in_the_perfect_film": "O at 1.93, 1.96, 2.01 and 2.08 Å; nearest metal Zn at 2.92 Å", "moved_from_there_Å": 0.11, "spin_in_s,_p_and_d": {"r²SCAN": "0.008 0.003 0.001", "LAK": "0.008 0.003 0.001", "HSE06": "0.008 0.004 0.000"}, "isotropic_coupling_MHz": {"r²SCAN": 38.4, "LAK": 34.0, "HSE06": 34.3}, "principal_values_MHz": {"r²SCAN": [37.5, 37.9, 39.7], "LAK": [33.1, 33.5, 35.4], "HSE06": [33.4, 33.7, 35.7]}}, {"nucleus": "⁶⁹Ga of atom 16", "neighbours": "O at 1.82, 1.84, 1.88 and 1.88 Å; nearest metal Ga at 2.83 Å", "from_the_defect_Å": 4.14, "in_the_perfect_film": "O at 1.83, 1.84, 1.84 and 1.88 Å; nearest metal Ga at 2.84 Å", "moved_from_there_Å": 0.05, "spin_in_s,_p_and_d": {"r²SCAN": "0.005 0.003 0.001", "LAK": "0.005 0.002 0.001", "HSE06": "0.005 0.003 0.001"}, "isotropic_coupling_MHz": {"r²SCAN": 101, "LAK": 93, "HSE06": 92}, "principal_values_MHz": {"r²SCAN": [99, 100, 106], "LAK": [90, 91, 98], "HSE06": [89, 90, 97]}}], "ESR_pattern's_standard_deviation_mT": {"whole": {"r²SCAN": 61.1, "LAK": 62.5, "HSE06": 65.8}, "without_the_nucleus_that_adds_most": {"r²SCAN": 4.9, "LAK": 4.3, "HSE06": 4.1}}, "run_times": ["r²SCAN single point with spin, and hyperfine couplings, in VASP (155 atoms): 1,126 s on 16 vCPUs (AMD EPYC).", "LAK single point with spin, and hyperfine couplings, in VASP (155 atoms): 1,246 s on 16 vCPUs (AMD EPYC).", "HSE06 single point with spin, and hyperfine couplings, in VASP (155 atoms): 3,873 s on 32 vCPUs (AMD EPYC)."]}